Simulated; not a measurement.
{"formula": "C12H22BN", "space_group": "P2_1", "property": "electric field gradients and quadrupole couplings", "method": {"name": "r²SCAN+rVV10", "program": "dft", "known_error": "In our tests on 74 crystals, 83 quadrupole couplings of various elements lay typically 10% from the measured ones, and within 25% four times in five, though small ones can be far off."}, "notes": ["The gradients are for atoms at rest. Vzz is the tensor's principal value of largest size. A coupling is the size of eQVzz/h, for the isotope's tabulated quadrupole moment Q (Stone, IAEA, INDC(NDS)-0833, 2021). A site's number counts its element's sites in the structure's order.", "Our tests had no ²H, and no ¹⁴N in a molecule. Where water or a CH₃, NH₃ or NH₄ group turns, a measured coupling is an average, and can be far smaller.", "The remaining notes are on the crystal's structure and ground state.", "In a crystal of molecules, the gap in r²SCAN+rVV10 was typically 35 to 45% narrower than by G₀W₀ in our tests."], "caution": "Some of these results are doubtful; see the notes after them.", "values": {"sites": {"C1": {"Vzz_1e21_V_per_m2": 3.35, "asymmetry": 0.09}, "C2": {"Vzz_1e21_V_per_m2": -0.74, "asymmetry": 0.81}, "C3": {"Vzz_1e21_V_per_m2": -0.71, "asymmetry": 0.92}, "C4": {"Vzz_1e21_V_per_m2": 0.72, "asymmetry": 0.64}, "C5": {"Vzz_1e21_V_per_m2": 0.45, "asymmetry": 0.94}, "C6": {"Vzz_1e21_V_per_m2": 0.57, "asymmetry": 0.95}, "C7": {"Vzz_1e21_V_per_m2": 3.29, "asymmetry": 0.18}, "C8": {"Vzz_1e21_V_per_m2": 0.68, "asymmetry": 0.78}, "C9": {"Vzz_1e21_V_per_m2": -0.9, "asymmetry": 0.93}, "C10": {"Vzz_1e21_V_per_m2": 3.37, "asymmetry": 0.14}, "C11": {"Vzz_1e21_V_per_m2": 0.54, "asymmetry": 0.71}, "C12": {"Vzz_1e21_V_per_m2": 0.46, "asymmetry": 0.71}, "H1": {"Vzz_1e21_V_per_m2": 2.65, "asymmetry": 0.01, "isotope": "2H", "quadrupole_coupling_size_MHz": 0.183, "highest_NQR_line_MHz": 0.138}, "H2": {"Vzz_1e21_V_per_m2": 2.76, "asymmetry": 0.05, "isotope": "2H", "quadrupole_coupling_size_MHz": 0.191, "highest_NQR_line_MHz": 0.145}, "H3": {"Vzz_1e21_V_per_m2": 1.86, "asymmetry": 0.08, "isotope": "2H", "quadrupole_coupling_size_MHz": 0.128, "highest_NQR_line_MHz": 0.099}, "H4": {"Vzz_1e21_V_per_m2": 2.8, "asymmetry": 0.02, "isotope": "2H", "quadrupole_coupling_size_MHz": 0.193, "highest_NQR_line_MHz": 0.146}, "H5": {"Vzz_1e21_V_per_m2": 2.78, "asymmetry": 0.01, "isotope": "2H", "quadrupole_coupling_size_MHz": 0.192, "highest_NQR_line_MHz": 0.144}, "H6": {"Vzz_1e21_V_per_m2": 1.84, "asymmetry": 0.09, "isotope": "2H", "quadrupole_coupling_size_MHz": 0.127, "highest_NQR_line_MHz": 0.098}, "H7": {"Vzz_1e21_V_per_m2": 1.8, "asymmetry": 0.07, "isotope": "2H", "quadrupole_coupling_size_MHz": 0.124, "highest_NQR_line_MHz": 0.095}, "H8": {"Vzz_1e21_V_per_m2": 2.71, "asymmetry": 0.01, "isotope": "2H", "quadrupole_coupling_size_MHz": 0.187, "highest_NQR_line_MHz": 0.141}, "H9": {"Vzz_1e21_V_per_m2": 2.7, "asymmetry": 0.01, "isotope": "2H", "quadrupole_coupling_size_MHz": 0.187, "highest_NQR_line_MHz": 0.14}, "H10": {"Vzz_1e21_V_per_m2": 2.81, "asymmetry": 0.01, "isotope": "2H", "quadrupole_coupling_size_MHz": 0.194, "highest_NQR_line_MHz": 0.146}, "H11": {"Vzz_1e21_V_per_m2": 2.73, "asymmetry": 0.02, "isotope": "2H", "quadrupole_coupling_size_MHz": 0.189, "highest_NQR_line_MHz": 0.142}, "H12": {"Vzz_1e21_V_per_m2": 2.74, "asymmetry": 0.01, "isotope": "2H", "quadrupole_coupling_size_MHz": 0.19, "highest_NQR_line_MHz": 0.143}, "H13": {"Vzz_1e21_V_per_m2": 2.76, "asymmetry": 0.01, "isotope": "2H", "quadrupole_coupling_size_MHz": 0.19, "highest_NQR_line_MHz": 0.143}, "H14": {"Vzz_1e21_V_per_m2": 2.76, "asymmetry": 0.02, "isotope": "2H", "quadrupole_coupling_size_MHz": 0.191, "highest_NQR_line_MHz": 0.144}, "H15": {"Vzz_1e21_V_per_m2": 2.82, "asymmetry": 0.01, "isotope": "2H", "quadrupole_coupling_size_MHz": 0.195, "highest_NQR_line_MHz": 0.146}, "H16": {"Vzz_1e21_V_per_m2": 2.76, "asymmetry": 0.07, "isotope": "2H", "quadrupole_coupling_size_MHz": 0.191, "highest_NQR_line_MHz": 0.146}, "H17": {"Vzz_1e21_V_per_m2": 2.7, "asymmetry": 0.01, "isotope": "2H", "quadrupole_coupling_size_MHz": 0.186, "highest_NQR_line_MHz": 0.14}, "H18": {"Vzz_1e21_V_per_m2": 2.76, "asymmetry": 0.04, "isotope": "2H", "quadrupole_coupling_size_MHz": 0.191, "highest_NQR_line_MHz": 0.145}, "H19": {"Vzz_1e21_V_per_m2": 2.76, "asymmetry": 0.01, "isotope": "2H", "quadrupole_coupling_size_MHz": 0.191, "highest_NQR_line_MHz": 0.144}, "H20": {"Vzz_1e21_V_per_m2": 2.65, "asymmetry": 0.06, "isotope": "2H", "quadrupole_coupling_size_MHz": 0.183, "highest_NQR_line_MHz": 0.14}, "H21": {"Vzz_1e21_V_per_m2": 2.77, "asymmetry": 0.01, "isotope": "2H", "quadrupole_coupling_size_MHz": 0.191, "highest_NQR_line_MHz": 0.144}, "H22": {"Vzz_1e21_V_per_m2": 2.79, "asymmetry": 0.01, "isotope": "2H", "quadrupole_coupling_size_MHz": 0.193, "highest_NQR_line_MHz": 0.145}, "B": {"Vzz_1e21_V_per_m2": 1.81, "asymmetry": 0.07, "Vzz_axis": "towards a neighbouring N", "isotope": "11B", "quadrupole_coupling_size_MHz": 1.77, "highest_NQR_line_MHz": 0.888}, "N": {"Vzz_1e21_V_per_m2": -4.97, "asymmetry": 0.06, "isotope": "14N", "quadrupole_coupling_size_MHz": 2.46, "highest_NQR_line_MHz": 1.88}}}, "structure": {"cell": {"a": 6.156, "b": 12.481, "c": 7.324, "beta": 111.33}, "sites": [["C", "2a", 0.0009, 0, 0.2167], ["C", "2a", 0.05, 0.6055, 0.6954], ["C", "2a", 0.0818, 0.3958, 0.7142], ["C", "2a", 0.1401, 0.8407, 0.4226], ["C", "2a", 0.1809, 0.1672, 0.3676], ["C", "2a", 0.2177, 0.336, 0.9031], ["C", "2a", 0.2344, 0.6188, 0.0435], ["C", "2a", 0.2601, 0.6556, 0.8546], ["C", "2a", 0.2693, 0.9916, 0.2811], ["C", "2a", 0.33, 0.426, 0.044], ["C", "2a", 0.3309, 0.8757, 0.3471], ["C", "2a", 0.359, 0.0771, 0.4415], ["H", "2a", 0.0871, 0.5866, 0.5637], ["H", "2a", 0.1075, 0.6673, 0.0782], ["H", "2a", 0.0942, 0.8954, 0.8885], ["H", "2a", 0.0996, 0.2915, 0.9557], ["H", "2a", 0.121, 0.7536, 0.4237], ["H", "2a", 0.1437, 0.4849, 0.316], ["H", "2a", 0.1467, 0.0538, 0.8688], ["H", "2a", 0.1793, 0.8689, 0.5727], ["H", "2a", 0.1994, 0.4153, 0.6375], ["H", "2a", 0.1934, 0.2288, 0.4767], ["H", "2a", 0.2018, 0.207, 0.2415], ["H", "2a", 0.2607, 0.7429, 0.845], ["H", "2a", 0.3229, 0.0127, 0.1594], ["H", "2a", 0.3242, 0.8267, 0.2212], ["H", "2a", 0.3449, 0.2799, 0.8858], ["H", "2a", 0.3959, 0.6182, 0.1711], ["H", "2a", 0.3523, 0.0458, 0.5793], ["H", "2a", 0.3934, 0.4039, 0.1984], ["H", "2a", 0.4234, 0.6263, 0.8459], ["H", "2a", 0.473, 0.4619, 0.0104], ["H", "2a", 0.506, 0.8679, 0.4581], ["H", "2a", 0.4611, 0.6008, 0.5313], ["B", "2a", 0.0033, 0.983, 0.8485], ["N", "2a", 0.1375, 0.5073, 1.007]], "relaxed_in": "r²SCAN+rVV10", "starting_structure": "a measured one from the Crystallography Open Database"}, "ground_state": {"method": "r²SCAN+rVV10", "program": "dft", "energy_above_hull_meV_per_atom": 146, "magnetic_order": "none"}, "notes_on_the_results": {"notes": ["Among the atoms of B, Vzz lies along 2 different directions.", "By Löwdin's projections, B's p orbital along the axis of Vzz holds 0.59 electrons, and the two across it 0.98 each on average. These counts move charge from anions to cations, so they compare only between sites with like neighbours, and to about 0.03 electron. In our tests such counts followed large changes of a gradient, but not always those of about 10%.", "Where the asymmetry is near 1, Vzz's sign and axis say little.", "The remaining notes are on the crystal's structure and ground state.", "Its volume ends 6% smaller than in the measured structure from which it began. The calculation leaves out thermal and zero-point expansion."]}, "run_times": {"this_property": ["r²SCAN+rVV10 single point with electric field gradients (72 atoms, 90 k-points): 40 s on 16 vCPUs (AMD EPYC).", "r²SCAN+rVV10 single point (72 atoms, 90 k-points): 42 s on 16 vCPUs (AMD EPYC).", "Together these used 22 vCPU-minutes."]}}